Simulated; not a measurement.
{"formula": "Sr2GaOsO6", "space_group": "Fm-3m", "property": "refractive index and optical absorption", "method": {"name": "r²SCAN by independent particles, moved to HSE06's gap, without excitons, local fields, phonons or spin–orbit coupling", "program": "dft", "known_error": "We have no test on magnets, and in our tests on 54 other crystals with direct gaps over 1.2 eV, it missed the refractive index measured below the gap by 3% on average."}, "notes": ["Spin–orbit coupling, which is left out, may change the gap and this spectrum.", "The onsets share the error of HSE06's gap. In our one test on a magnet of a 4d or 5d metal HSE06's gap was about 2 eV wider than the measured one, and in 44 magnetic insulators of 3d metals it missed by 0.7 eV on average.", "The remaining notes are on the crystal's structure and ground state.", "The magnetic orders were compared without spin–orbit coupling, which is strong on Os, and can change which is lowest.", "r²SCAN can choose the wrong magnetic order, or give one to a crystal that really has none."], "caution": "Some of these results are doubtful; see the notes after them.", "values": {"refractive_index_at_long_wavelengths": 2.23, "electronic_permittivity": 4.97, "refractive_index_at_589_nm": 2.39, "abbe_number": null, "onset_of_direct_absorption_at_1_per_μm_eV": 2.82, "onset_above_band_gap_eV": 0.83, "onset_of_direct_absorption_at_10_per_μm_eV": 2.91, "direct_absorption_at_589_nm_per_μm": 0, "efficiency_of_an_ideal_solar_cell_0.5_μm_thick_by_direct_absorption_percent": 5.9}, "structure": {"cell": {"a": 7.825}, "sites": [["Sr", "8c", 0.25, 0.25, 0.25], ["Ga", "4a", 0, 0, 0], ["Os", "4b", 0.5, 0.5, 0.5], ["O", "24e", 0.2503, 0, 0]], "relaxed_in": "r²SCAN", "starting_structure": "a calculated one from the Materials Project"}, "ground_state": {"method": "r²SCAN", "program": "dft", "energy_above_hull_meV_per_atom": 5, "magnetic_order": "antiferromagnetic"}, "notes_on_the_results": {"notes": ["Every transition is moved up by 1.23 eV, which makes the least direct gap 2.40 eV, as in HSE06. The band gap in HSE06 is 2.00 eV, and without phonons nothing is absorbed between the two.", "The transition across r²SCAN's least direct gap is weak: its Kane energy 2|p|²/m is 0.02 eV, as a mean over polarisations. That is summed over the 2 transitions within about 0.03 eV of the lowest. The first transition at that point whose mean Kane energy is 1 eV or more lies 2.18 eV higher.", "Direct absorption that is under 1 per μm, but can still matter in a thick piece, begins at the least direct gap of 2.40 eV.", "The polarisations' onsets lie close together: their spread, from where one reaches 1 per μm to where all do, is 0.03 eV.", "Up to 9 eV, the mean ε₂, smoothed by 0.1 eV, has peaks of 7.3 at 3.0 eV and 4.8 at 4.8 eV.", "The mean index rises by 0.2321 from 656 to 486 nm, for an Abbe number of 6.0, which doesn't count, since the crystal absorbs at or near those wavelengths.", "Sunlight (AM1.5G) offers 14.7 mA/cm² above the band gap of 2.00 eV, of which a film 500 nm thick on a mirror, with no reflection at its front, absorbs 3.9 by direct transitions. With only the radiative loss of a perfect absorber with that gap, a film's efficiency would be 5.9%. With so indirect a gap a real film also absorbs with a phonon's help, as silicon does, and could be far more efficient. That is as uncertain as the absorption near the edge.", "The shift exceeds the gap that it corrects, so the strength of the absorption near the edge is uncertain. Where that absorption is strong, the index is uncertain too, even at long wavelengths. In a magnet one shift for all transitions is crude, and those within an ion's own shell, which colour many such crystals, are missing. Its magnetic order, with its orbitals, has less symmetry than the given structure, and so adds to any difference between polarisations. Domains, or warmth, would average that part out. If p, d or f levels of Os form a band edge, spin–orbit coupling mixes them, which can brighten a weak or forbidden transition, though not one that parity forbids.", "The order of its spins splits polarisations that the given structure makes alike, so the spread of the onsets is unsure, and the birefringence may owe something to that order.", "The remaining notes are on the crystal's structure and ground state.", "The crystal lies 5 meV per atom above another structure of this formula, one from our own calculations in space group I4/m.", "Without a U, the gap in r²SCAN of a compound with moments on an open d shell can be several times too narrow."]}, "run_times": {"this_property": ["HSE06 single point with band energies (20 atoms, 32 k-points, bands at 1 k-point, spin-polarised): 12 s on 16 vCPUs (AMD EPYC).", "r²SCAN single point with independent-particle optics (20 atoms, 150 k-points, 75-point k-mesh for the optics, 170 bands, k·p interpolation between the k-points, spin-polarised): 3.2 min on 4 vCPUs (Intel Xeon).", "r²SCAN single point with independent-particle optics (20 atoms, 150 k-points, 1 k-point for the optics, 56 empty bands, spin-polarised): 25 s on 16 vCPUs (Intel Xeon).", "Together these used 23 vCPU-minutes."]}}